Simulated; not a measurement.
{"formula": "HfMn4Zn", "space_group": "F-43m", "property": "magnetic moments under pressure", "method": {"name": "r²SCAN, from cells of slightly less and more volume with the shape and atoms relaxed, at 0 K", "program": "dft", "known_error": "In our tests of r²SCAN on three strongly magnetic metals, the net moment's fall with pressure was within 12% of the measured one in two of them, but three times too small in YFe₂, and in 29 crystals whose d ln m/d ln V was 1 or more, another meta-GGA found no magnetic order in half, and typically differed by a factor of two in the rest."}, "notes": ["r²SCAN can give V, Cr or Mn moments that are too large, or that the real metal lacks, and may then make it far too soft. In one test, on ten metals in which a third or more of the atoms were of those elements and had at least 1 μB, three bulk moduli were 24 to 43% below the measured ones, and the rest within 18%.", "The values leave out spin–orbit coupling.", "The remaining notes are on the crystal's structure and ground state.", "r²SCAN can give a metal moments that are too large, or that the real one lacks, and can choose the wrong order."], "caution": "Some of these results are doubtful; see the notes after them.", "structure": {"cell": {"a": 7.064}, "sites": [["Hf", "4a", 0, 0, 0], ["Mn", "16e", 0.6238, 0.6238, 0.6238], ["Zn", "4c", 0.25, 0.25, 0.25]], "relaxed_in": "r²SCAN", "starting_structure": "a calculated one from the Alexandria database"}, "values": {"log_moment_slope_with_log_volume": 1.8, "hydrostatic_bulk_modulus_GPa": 60.2}, "ground_state": {"method": "r²SCAN", "program": "dft", "energy_above_hull_meV_per_atom": 131, "magnetic_order": "antiferromagnetic"}, "notes_on_the_results": {"notes": ["With 2% less and more volume (steps of 0.02 in ln V), and the shape and atoms relaxed, in the same magnetic order, the pressure changes by +1.31 and −1.09 GPa, which is a bulk modulus of 60.2 GPa.", "The integral of the spin density's size, which is 2.18 μB per atom, changes by −3.63% when squeezed and by +3.56% when stretched, so d ln m/d ln V is 1.80.", "Its elastic constants give a hydrostatic bulk modulus of 64.7 GPa instead, so the modulus and any slopes are rough.", "The remaining notes are on the crystal's structure and ground state.", "In its magnetic order, a distortion strains the crystal by up to 1.1% and shifts atoms by up to 0.04 Å, which is averaged out in the structure that is given."]}, "run_times": {"this_property": ["r²SCAN relaxation in a fixed cell, 7 runs (12 atoms, 490 k-points, spin-polarised): from 26 s (2 steps) to 2.5 min (4 steps) on 16 vCPUs, summing to 8.6 min."]}}